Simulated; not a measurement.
{"formula": "Ba2Ti6O13", "space_group": "C2/m", "property": "effective masses", "method": {"name": "r²SCAN+U without spin–orbit coupling or phonons, as the bare bands' conductivity masses, averaged over each edge's carriers at 300 K", "program": "The DFT code and BoltzTraP2 26.3.1"}, "notes": ["A carrier's mass is the harmonic mean over directions.", "The distance to the next band is the least at one k-point, among the states within 0.1 eV of the edge.", "The masses are averaged over magnetic domains.", "The moments are held in their order, which a real crystal may have lost at 300 K. Another order, even of nearly the same energy, can halve or double a heavy mass.", "Values are capped at 50 mₑ. A heavier mass is only rough, and the interpolation's noise can make it far too light.", "These masses can depend strongly on the U, and with the same U two codes differed by a quarter in one of our tests. Real carriers in such a crystal may hop as small polarons, which are left out.", "The remaining notes are on the crystal's structure and ground state.", "A non-collinear magnetic order, of which none was calculated, may be lower.", "r²SCAN+U can choose the wrong magnetic order, or give one to a crystal that really has none.", "A U can give moments to a compound with one d electron that really has none, as it does the metal SrVO₃, and VO₂, whose ions really pair."], "caution": "Some of these results are doubtful; see the notes after them.", "values": {"electron_mass_mₑ": 6.1, "electron_masses_by_direction_mₑ": {"along b": 2.8, "at 4° from a": 11, "at 4° from the normal to the ab plane": 21}, "electron_density_of_states_mass_mₑ": 8.0, "effective_density_of_conduction_states_at_300_K_per_cm3": 5.6e+20, "distance_to_the_next_conduction_band_of_its_spin_eV": 0.01, "hole_mass_mₑ": 15, "hole_masses_by_direction_mₑ": {"along b": 6.0, "at 3° from the normal to the bc plane": 39, "at 3° from c": "over 50"}, "hole_density_of_states_mass_mₑ": 11, "effective_density_of_valence_states_at_300_K_per_cm3": 9.4e+20, "distance_to_the_next_valence_band_of_its_spin_eV": 0.04}, "structure": {"cell": {"a": 15.177, "b": 3.954, "c": 9.086, "beta": 98.39}, "sites": [["Ba", "4i", 0.4491, 0, 0.2246], ["Ti", "4i", 0.1206, 0, 0.0991], ["Ti", "4i", 0.1688, 0, 0.4435], ["Ti", "4i", 0.2472, 0, 0.7787], ["O", "2a", 0, 0, 0], ["O", "4i", 0.0709, 0, 0.3011], ["O", "4i", 0.13, 0, 0.6202], ["O", "4i", 0.1697, 0, 0.9201], ["O", "4i", 0.2357, 0, 0.2461], ["O", "4i", 0.2996, 0, 0.57], ["O", "4i", 0.3754, 0, 0.8896]], "relaxed_in": "r²SCAN+U (U = 1.4 eV on Ti)", "starting_structure": "a calculated one from the Materials Project"}, "ground_state": {"method": "r²SCAN+U", "program": "dft", "energy_above_hull_meV_per_atom": 0, "magnetic_order": "antiferromagnetic"}, "notes_on_the_results": {"notes": ["Holes: 6.04 mₑ along b, 39.0 at 3° from the normal to the bc plane and 200 at 3° from c, with a harmonic mean of 15.3. Their density-of-states mass, with all bands and valleys, is 11.2 mₑ. At the edge's own wavevector, the next band of its spin lies 0.09 eV lower. Among the states within 0.1 eV of the edge, that vertical distance falls to about 0.04 eV.", "The gap of these bands, 0.79 eV, is well under HSE06's, 1.38, but HSE06 can overstate the gaps of such compounds, so either may be the nearer.", "The magnetic cell is twice as large as the crystal's primitive cell. That folds the bands, so the next band can be the same one, brought from another wavevector.", "The remaining notes are on the crystal's structure and ground state.", "One compound that might be among its lowest competing phases, BaTi₇O₁₄ (from the Materials Project, space group P-1, with 88 atoms in its primitive cell), went uncalculated, so the energy above the hull may be too low."], "on_the_method": {"known_error": "We have no test on magnets or on bands as narrow as its electrons' and holes', whose masses depend strongly on the functional and the U, and whose real carriers often hop as small polarons."}}, "run_times": {"this_property": ["r²SCAN+U single point with band energies, 5 runs (42 atoms, 80 k-points, spin-polarised): from 2.3 min (bands at 7 k-points) to 10 min (bands at 320 k-points) on 16 vCPUs, summing to 36 min.", "BoltzTraP2, band interpolation and Boltzmann transport (42 atoms, 18 bands, 321 irreducible k-points): 8 s on 4 vCPUs (Intel Xeon).", "Together these used 9.6 vCPU-hours."]}}